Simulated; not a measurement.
{"material": "amorphous Si₈₁H₁₉ at 2.246 g/cm³", "nominal_atomic_percent": {"H": 19.0, "Si": 81.0}, "how_its_cells_were_made": "Learned potentials (NEPs) cooled 6 melts of about 116 atoms (starting temperature 1900 to 2200 K) at 4.2 to 19 K/ps, at the stated density. Of several coolings of each, the amorphous one of lowest energy was annealed by the learned potential PET-MAD. The amorphous ones were 4 from NEP89 and 2 from the NEP fitted to PBEsol. VASP, in r²SCAN+rVV10 without spin, then relaxed each glass's atoms at 0 K. Springs hindered gas molecules from forming while it was hot. The density is an input. So fast a quench leaves far more dangling bonds than a real film has, and the composition may really crystallise or unmix.", "cell": "Number 5 of 6. One cell's values scatter about the glass's.", "atoms_in_the_cell": {"H": 22, "Si": 94}, "structure": {"method": "A learned potential's quench, last relaxed in r²SCAN+rVV10 by our DFT code.", "cubic_cell_side_angstrom": 12.532, "positions_angstrom": {"H": [[2.94, 5.4, 7.58], [12.47, 7.15, 4.78], [10.38, 7.46, 3.96], [3.29, 7.41, 3.71], [10.51, 6.0, 5.98], [2.78, 4.47, 5.26], [4.6, 6.12, 5.04], [9.93, 7.73, 1.99], [1.22, 4.27, 8.66], [1.08, 6.76, 6.76], [12.13, 8.85, 3.49], [1.83, 5.91, 3.92], [11.72, 9.13, 5.33], [1.68, 6.21, 1.49], [4.33, 3.26, 8.45], [3.6, 5.69, 0.8], [1.83, 3.38, 2.53], [0.73, 2.97, 4.84], [9.44, 8.29, 5.93], [2.58, 3.13, 7.27], [4.34, 4.75, 2.59], [12.45, 3.86, 2.18]], "Si": [[5.42, 0.72, 6.53], [0.58, 1.69, 10.81], [4.81, 12.48, 11.74], [7.25, 7.35, 3.8], [7.5, 12.26, 6.77], [12.53, 4.0, 5.65], [10.03, 8.17, 0.56], [4.85, 7.88, 8.23], [0.21, 1.29, 8.52], [6.69, 6.64, 7.27], [7.7, 1.33, 3.56], [6.73, 4.58, 9.77], [1.18, 11.1, 10.45], [9.12, 1.27, 12.52], [0.79, 11.54, 2.86], [7.06, 10.17, 5.65], [8.8, 10.23, 0.34], [11.01, 2.48, 11.79], [8.52, 9.88, 10.68], [9.01, 3.3, 7.3], [4.17, 9.5, 1.63], [1.63, 3.46, 11.83], [8.07, 6.49, 10.1], [2.77, 2.22, 2.56], [5.6, 7.17, 5.35], [2.82, 8.78, 3.38], [8.57, 1.22, 8.44], [4.53, 5.27, 10.37], [1.81, 12.09, 8.36], [11.37, 11.32, 10.64], [3.23, 3.24, 5.94], [6.86, 8.25, 10.93], [3.25, 6.29, 8.73], [3.96, 3.3, 11.42], [11.12, 1.13, 5.05], [4.4, 11.8, 1.37], [9.28, 8.35, 4.45], [6.07, 12.29, 2.89], [10.64, 9.16, 9.97], [6.78, 1.36, 12.03], [1.3, 8.91, 11.21], [10.61, 6.34, 7.43], [7.48, 11.25, 9.14], [5.52, 3.06, 6.16], [2.25, 0.21, 11.7], [1.43, 10.92, 6.4], [4.82, 9.08, 10.22], [3.43, 8.65, 12.08], [9.7, 4.21, 3.2], [6.4, 7.18, 0.39], [0.51, 5.42, 11.23], [9.07, 12.49, 5.02], [8.71, 7.45, 8.09], [7.54, 10.55, 2.26], [0.37, 6.39, 0.8], [11.28, 1.29, 2.72], [10.4, 11.85, 0.15], [9.28, 2.2, 2.09], [0.73, 0.08, 4.99], [9.37, 10.58, 3.7], [6.91, 4.36, 7.47], [10.35, 3.31, 5.34], [9.33, 6.07, 12.01], [7.62, 5.16, 3.09], [8.31, 9.71, 7.57], [11.1, 11.58, 2.29], [4.44, 12.26, 4.66], [10.87, 4.65, 10.94], [5.25, 11.3, 9.77], [11.67, 5.24, 2.43], [0.41, 5.83, 4.32], [12.19, 9.49, 6.7], [0.16, 3.53, 7.91], [4.62, 2.2, 9.45], [2.69, 1.35, 4.68], [4.99, 9.19, 6.3], [4.28, 6.53, 12.31], [6.95, 2.25, 9.92], [7.47, 5.15, 0.71], [3.3, 10.25, 5.16], [10.49, 10.47, 7.95], [0.72, 9.25, 2.59], [0.0, 2.61, 1.03], [10.69, 0.15, 8.81], [2.26, 0.21, 1.49], [1.25, 7.09, 9.72], [4.06, 0.21, 8.4], [0.12, 7.43, 7.7], [6.3, 8.63, 2.14], [12.37, 8.62, 0.5], [4.82, 3.34, 2.41], [5.88, 3.33, 0.34], [10.62, 4.35, 8.63], [6.47, 3.27, 4.04]]}}, "density": {"method": "It's an input.", "g_per_cm3": 2.25}, "pressure": {"method": "The static pressure at that density, in r²SCAN+rVV10 by our DFT code.", "known_error": "It was within 1.5 GPa of VASP's in 19 films. It depends on the quench, and isn't a prediction of a deposited film's stress.", "gpa": 2.8}, "thermal_conductivity": {"method": "Calculated by the harmonic theory of Allen and Feldman, in r²SCAN+rVV10 without spin, by our plane-wave PAW DFT code. That relaxed the cell's atoms again at its volume, to 0.003 eV/Å, and found its force constants by perturbation theory, at 500 eV and the k-point (¼, ¼, ¼). They were interpolated to 4×4×4 wavevectors, with the long-ranged forces of the Born charges. A mode's diffusivity sums its couplings to the others by the heat flux, and we gave that sum's delta function a Gaussian's standard deviation of 1.1 meV, which is four spacings of the lower half of the modes. The modes have Bose–Einstein statistics, and the structure is frozen at every temperature. Anharmonicity, the long free paths of sound waves, any electrons' heat and a film's interfaces are left out.", "known_error": "It failed its check, and can read far too low. For 17 films of silicon nitride, silicon and carbon at room temperature, it gave a median 0.7 of the measured value, and 0.4 to 1.0 for eight in ten. It told them apart no better than one constant does. Hydrogenated silicon came out at a third of the measured value, and a bulk diamond-like carbon at under a tenth. Three carbon films read 0.8 to 1.5 at room temperature, and 0.4 to 0.9 at 100 K.", "cautions": ["Some of these results are doubtful; see the notes after them."], "at_300_k_w_per_m_k": 0.611, "along_x_y_and_z_at_300_k_w_per_m_k": [0.663, 0.588, 0.582], "by_temperature_w_per_m_k": {"100 K": 0.379, "150 K": 0.486, "200 K": 0.548, "250 K": 0.587, "300 K": 0.611, "400 K": 0.638, "500 K": 0.652, "600 K": 0.661}, "notes_on_the_results": {"cautions": ["In this cell, halving or doubling the Gaussian changes the value at 100 K by 12%."]}}, "dielectric_response": {"method": "Perturbation theory in r²SCAN+rVV10 by our DFT code, on a shifted 2×2×2 mesh, with the ions' part from the harmonic modes at Γ. One soft mode can dominate that part in a cell.", "known_error": "These weren't checked against measurements, and defect levels in a quenched cell's gap can inflate them. In 16 cells the electronic constant was a median 7% above that of a method in VASP, and the static one 11%.", "electronic_dielectric_constant": 16.1, "static_dielectric_constant": 17.6, "mean_born_charges_e": {"H": -0.69, "Si": 0.16}}, "run_times": ["r²SCAN+rVV10 relaxation, perturbation theory with a field and Allen–Feldman sums in our DFT code (116 atoms): 1,613 s on 16 vCPUs (AMD EPYC)."]}